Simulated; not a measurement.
{"formula": "Er2(C2O4)(HPO3)2·4H2O", "space_group": "P-1", "property": "phonon spectrum", "method": {"name": "harmonic phonons by finite displacements in r²SCAN", "program": "Our DFT code for the forces and phonopy 4.13 for the interpolation, with our own scripts for the force constants and sums", "known_error": "In our tests of r²SCAN on insulators without moments, the highest optical frequency at Γ, without any longitudinal shift, was typically 1.3% from the measured one (91 crystals) and the entropy at 298 K 1.2% (62), with nine in ten within about 6 and 4%, but one soft polar mode was 30% too low."}, "notes": ["The force constants are from frozen waves at 8 distinct wavevectors, on a superlattice that is at least 12 Å across.", "The LO–TO splitting is from Born charges and ε∞ found by perturbation theory in our DFT code with r²SCAN.", "The optical frequencies at Γ are without the shift of the longitudinal modes.", "The sums over the modes are given whether or not the crystal survives to each temperature, and leave out anharmonicity and thermal expansion.", "The sums also lack the part of the 4f electrons that are held in the core.", "An instability between the calculated wavevectors could be missed, as could a weak one to a uniform strain.", "The Debye temperature is that of a Debye spectrum with the same mean frequency, and can lie far from the usual one, which rests on the sound waves.", "The dispersion's lines are in the reciprocal axes of the conventional cell, and run from Γ up to the wave that doubles the primitive cell. A point with * is interpolated, which is least sure for the lowest branches, and can make a real mode imaginary. At ζ = 0 the longitudinal modes have their shift for that direction.", "Wavevectors q are in the reciprocal axes of the conventional cell.", "Our tests of these vibrations against measurement had no crystal with a partly filled 4f shell in the core.", "The remaining notes are on the crystal's structure and ground state.", "Er is calculated as trivalent, with its 4f electrons held in the core, so their moment and levels are left out. Its PAW file is pslibrary's, regenerated with an added f projector that was set by agreement with VASP.", "The gap in r²SCAN is usually too narrow, but the 4f levels that are left out, above all Pr's and Tb's, can really lie inside a wide gap, and make the real one narrower still."], "values": {"has_imaginary_modes": false, "highest_frequency_cm-1": 3701, "optical_frequencies_at_gamma_cm-1": [66, 71, 96, 105, 112, 112, 124, 124, 127, 136, 139, 147, 149, 160, 166, 167, 181, 182, 190, 192, 208, 208, 232, 240, 247, 248, 264, 270, 274, 293, 295, 300, 345, 376, 385, 418, 426, 431, 458, 473, 516, 532, 532, 543, 546, 547, 588, 600, 608, 626, 697, 712, 725, 732, 795, 831, 843, 856, 941, 988, 994, 999, 1015, 1024, 1044, 1045, 1065, 1119, 1123, 1367, 1506, 1626, 1631, 1666, 1669, 1675, 1690, 2542, 2543, 3370, 3373, 3413, 3413, 3603, 3612, 3687, 3689], "highest_longitudinal_frequency_at_gamma_cm-1": 3701, "frequencies_at_zone_boundary_cm-1": {"q = (0, 0, 1/2)": [29, 47, 62, 84, 88, 90, 100, 101, 113, 117, 119, 123, 139, 139, 142, 149, 152, 162, 167, 188, 191, 198, 201, 206, 207, 234, 236, 252, 253, 256, 274, 283, 289, 297, 297, 344, 381, 386, 419, 432, 432, 459, 473, 516, 525, 533, 541, 547, 561, 600, 601, 619, 626, 697, 713, 723, 734, 795, 831, 843, 856, 941, 989, 994, 1001, 1015, 1024, 1045, 1046, 1066, 1118, 1131, 1368, 1506, 1631, 1632, 1667, 1669, 1675, 1738, 2542, 2544, 3378, 3385, 3411, 3415, 3607, 3614, 3687, 3695], "q = (0, 1/2, 0)": [44, 66, 70, 75, 78, 97, 105, 109, 111, 118, 126, 131, 136, 137, 141, 155, 155, 172, 184, 187, 189, 195, 198, 203, 214, 222, 234, 243, 257, 264, 267, 280, 289, 295, 313, 363, 386, 389, 431, 431, 440, 448, 471, 515, 533, 533, 537, 553, 558, 588, 600, 615, 628, 699, 719, 723, 729, 806, 836, 836, 857, 941, 989, 993, 1007, 1011, 1044, 1045, 1070, 1075, 1115, 1128, 1374, 1506, 1625, 1643, 1667, 1668, 1683, 1688, 2542, 2543, 3367, 3375, 3407, 3452, 3606, 3609, 3687, 3690], "q = (1/2, 0, 0)": [45, 56, 63, 90, 90, 102, 102, 106, 109, 120, 121, 123, 137, 139, 143, 147, 153, 170, 178, 180, 185, 191, 203, 216, 222, 224, 233, 250, 259, 274, 280, 283, 292, 300, 300, 368, 380, 381, 421, 428, 431, 443, 479, 516, 524, 531, 534, 549, 551, 596, 603, 613, 627, 702, 720, 725, 734, 794, 835, 845, 858, 941, 990, 992, 999, 1015, 1037, 1045, 1046, 1057, 1114, 1196, 1369, 1506, 1626, 1630, 1665, 1667, 1680, 1699, 2542, 2544, 3372, 3374, 3413, 3419, 3604, 3612, 3686, 3695], "q = (0, 1/2, 1/2)": [52, 63, 65, 75, 79, 96, 100, 101, 111, 118, 125, 131, 143, 143, 146, 158, 164, 165, 168, 185, 189, 192, 196, 201, 211, 233, 236, 244, 246, 259, 268, 282, 298, 302, 315, 362, 381, 385, 425, 434, 438, 444, 470, 506, 526, 532, 549, 554, 565, 604, 606, 608, 626, 698, 714, 728, 732, 806, 830, 840, 857, 942, 989, 993, 1006, 1007, 1045, 1045, 1066, 1081, 1117, 1119, 1371, 1506, 1624, 1638, 1666, 1669, 1684, 1691, 2543, 2543, 3370, 3381, 3409, 3440, 3609, 3610, 3687, 3691], "q = (1/2, 1/2, 1/2)": [54, 61, 77, 84, 96, 97, 110, 113, 115, 117, 126, 134, 136, 140, 145, 152, 155, 168, 170, 181, 192, 196, 201, 202, 222, 226, 244, 246, 259, 269, 278, 281, 291, 300, 311, 360, 380, 387, 423, 424, 437, 446, 479, 509, 520, 530, 534, 538, 563, 607, 608, 616, 626, 706, 712, 731, 733, 805, 833, 836, 858, 941, 988, 991, 998, 1010, 1039, 1047, 1057, 1058, 1132, 1158, 1369, 1506, 1625, 1634, 1664, 1667, 1689, 1692, 2543, 2543, 3368, 3379, 3412, 3422, 3609, 3609, 3686, 3694], "q = (1/2, 0, 1/2)": [56, 60, 66, 82, 95, 98, 102, 107, 110, 118, 129, 133, 137, 139, 141, 150, 153, 167, 173, 177, 191, 193, 199, 204, 210, 236, 239, 250, 254, 270, 282, 285, 292, 294, 313, 350, 371, 393, 420, 434, 436, 445, 477, 511, 528, 530, 540, 541, 551, 596, 608, 615, 627, 704, 719, 730, 730, 795, 835, 841, 858, 942, 989, 992, 1000, 1016, 1035, 1046, 1046, 1057, 1111, 1164, 1368, 1506, 1630, 1632, 1665, 1665, 1681, 1714, 2542, 2544, 3374, 3375, 3410, 3419, 3606, 3613, 3686, 3696], "q = (1/2, 1/2, 0)": [61, 65, 81, 87, 96, 97, 103, 105, 115, 118, 121, 129, 135, 141, 148, 154, 163, 163, 171, 186, 188, 200, 203, 207, 217, 228, 232, 256, 257, 269, 281, 284, 289, 296, 306, 366, 377, 384, 417, 431, 437, 445, 481, 505, 524, 529, 538, 543, 561, 600, 605, 617, 626, 705, 714, 729, 729, 806, 828, 843, 858, 941, 988, 992, 999, 1012, 1038, 1046, 1053, 1061, 1138, 1154, 1371, 1506, 1626, 1638, 1664, 1667, 1682, 1694, 2542, 2543, 3369, 3375, 3413, 3428, 3607, 3609, 3685, 3695]}, "dispersion_cm-1": {"(ζ, 0, 0)": {"ζ = 0": [0, 0, 0, 66, 73, 96, 105, 112, 112, 124, 126, 127, 139, 139, 147, 149, 161, 166, 167, 181, 182, 190, 194, 208, 209, 232, 240, 247, 262, 270, 274, 288, 293, 295, 305, 365, 376, 386, 418, 430, 431, 458, 476, 516, 532, 534, 544, 546, 549, 588, 608, 615, 626, 707, 712, 726, 732, 795, 831, 851, 856, 941, 989, 994, 1000, 1015, 1024, 1044, 1047, 1065, 1119, 1188, 1370, 1506, 1627, 1631, 1669, 1669, 1675, 1695, 2542, 2543, 3373, 3374, 3413, 3420, 3604, 3612, 3687, 3693], "ζ = 1/4*": [30, 36, 63, 75, 80, 98, 107, 110, 112, 115, 126, 129, 138, 139, 145, 149, 151, 166, 173, 180, 182, 190, 200, 212, 217, 227, 239, 250, 260, 272, 279, 289, 291, 292, 305, 366, 377, 384, 423, 426, 429, 452, 478, 516, 532, 532, 535, 546, 552, 592, 606, 614, 626, 704, 718, 723, 734, 795, 833, 848, 858, 941, 989, 993, 1000, 1015, 1030, 1044, 1047, 1062, 1116, 1192, 1369, 1506, 1627, 1630, 1667, 1668, 1678, 1697, 2542, 2543, 3372, 3374, 3413, 3419, 3604, 3612, 3687, 3694], "ζ = 1/2": [45, 56, 63, 90, 90, 102, 102, 106, 109, 120, 121, 123, 137, 139, 143, 147, 153, 170, 178, 180, 185, 191, 203, 216, 222, 224, 233, 250, 259, 274, 280, 283, 292, 300, 300, 368, 380, 381, 421, 428, 431, 443, 479, 516, 524, 531, 534, 549, 551, 596, 603, 613, 627, 702, 720, 725, 734, 794, 835, 845, 858, 941, 990, 992, 999, 1015, 1037, 1045, 1046, 1057, 1114, 1196, 1369, 1506, 1626, 1630, 1665, 1667, 1680, 1699, 2542, 2544, 3372, 3374, 3413, 3419, 3604, 3612, 3686, 3695]}, "(0, ζ, 0)": {"ζ = 0": [0, 0, 0, 66, 73, 96, 105, 112, 112, 124, 125, 127, 137, 139, 148, 149, 160, 166, 172, 181, 183, 190, 203, 208, 211, 234, 240, 247, 248, 265, 270, 274, 293, 295, 310, 376, 385, 390, 420, 431, 432, 458, 474, 516, 532, 533, 546, 546, 551, 588, 601, 608, 626, 698, 712, 729, 732, 796, 831, 853, 856, 941, 989, 994, 1007, 1015, 1044, 1045, 1065, 1068, 1119, 1130, 1375, 1506, 1629, 1631, 1666, 1669, 1675, 1703, 2542, 2543, 3370, 3373, 3413, 3447, 3603, 3612, 3687, 3690], "ζ = 1/4*": [31, 39, 68, 71, 80, 93, 100, 106, 116, 119, 126, 129, 135, 139, 144, 149, 164, 167, 176, 179, 187, 197, 200, 205, 215, 230, 234, 248, 253, 258, 271, 276, 290, 296, 312, 369, 385, 389, 425, 431, 435, 455, 472, 516, 531, 533, 541, 550, 555, 588, 600, 611, 627, 698, 713, 727, 733, 800, 832, 845, 857, 942, 989, 994, 1007, 1013, 1044, 1045, 1067, 1072, 1117, 1129, 1374, 1506, 1626, 1639, 1666, 1669, 1676, 1698, 2542, 2543, 3369, 3373, 3410, 3450, 3604, 3611, 3687, 3690], "ζ = 1/2": [44, 66, 70, 75, 78, 97, 105, 109, 111, 118, 126, 131, 136, 137, 141, 155, 155, 172, 184, 187, 189, 195, 198, 203, 214, 222, 234, 243, 257, 264, 267, 280, 289, 295, 313, 363, 386, 389, 431, 431, 440, 448, 471, 515, 533, 533, 537, 553, 558, 588, 600, 615, 628, 699, 719, 723, 729, 806, 836, 836, 857, 941, 989, 993, 1007, 1011, 1044, 1045, 1070, 1075, 1115, 1128, 1374, 1506, 1625, 1643, 1667, 1668, 1683, 1688, 2542, 2543, 3367, 3375, 3407, 3452, 3606, 3609, 3687, 3690]}, "(0, 0, ζ)": {"ζ = 0": [0, 0, 0, 66, 71, 96, 105, 112, 112, 124, 125, 127, 139, 140, 149, 150, 160, 166, 171, 181, 183, 190, 199, 208, 210, 239, 240, 247, 253, 270, 271, 275, 293, 295, 300, 350, 376, 389, 418, 428, 431, 458, 473, 516, 532, 538, 543, 546, 556, 588, 608, 618, 626, 698, 712, 725, 732, 795, 831, 844, 856, 941, 989, 994, 1001, 1015, 1025, 1044, 1046, 1065, 1119, 1132, 1367, 1506, 1630, 1631, 1667, 1669, 1675, 1740, 2542, 2544, 3373, 3390, 3413, 3413, 3609, 3612, 3687, 3695], "ζ = 1/4*": [20, 30, 52, 67, 76, 97, 98, 108, 114, 121, 122, 130, 134, 141, 145, 149, 157, 163, 169, 185, 188, 193, 200, 209, 210, 232, 240, 248, 253, 263, 274, 279, 291, 295, 300, 346, 378, 388, 419, 429, 433, 459, 473, 516, 531, 533, 541, 547, 559, 593, 606, 619, 626, 697, 713, 724, 733, 795, 831, 844, 856, 941, 989, 994, 1001, 1015, 1025, 1044, 1046, 1065, 1118, 1132, 1368, 1506, 1630, 1632, 1667, 1669, 1675, 1739, 2542, 2544, 3375, 3388, 3412, 3415, 3608, 3613, 3687, 3695], "ζ = 1/2": [29, 47, 62, 84, 88, 90, 100, 101, 113, 117, 119, 123, 139, 139, 142, 149, 152, 162, 167, 188, 191, 198, 201, 206, 207, 234, 236, 252, 253, 256, 274, 283, 289, 297, 297, 344, 381, 386, 419, 432, 432, 459, 473, 516, 525, 533, 541, 547, 561, 600, 601, 619, 626, 697, 713, 723, 734, 795, 831, 843, 856, 941, 989, 994, 1001, 1015, 1024, 1045, 1046, 1066, 1118, 1131, 1368, 1506, 1631, 1632, 1667, 1669, 1675, 1738, 2542, 2544, 3378, 3385, 3411, 3415, 3607, 3614, 3687, 3695]}}, "density_of_states": {"bin_width_cm-1": 200, "percent_of_modes": [25, 17, 13, 9, 8, 8, 1, 1, 7, 0, 0, 0, 2, 0, 0, 0, 2, 2, 4]}, "mean_frequency_cm-1": 876, "mean_frequency_by_element_cm-1": {"Er": 135, "H": 1633, "C": 988, "P": 590, "O": 465}, "debye_temperature_of_the_mean_frequency_K": 1680, "widest_gap_cm-1": 822, "branch_groups": [{"branches": 35, "range_cm-1": [0, 323], "kinetic_energy_percent": {"O": 69, "Er": 17}}, {"branches": 3, "range_cm-1": [343, 396], "kinetic_energy_percent": {"O": 60, "H": 34}}, {"branches": 4, "range_cm-1": [417, 459], "kinetic_energy_percent": {"O": 63, "H": 27}}, {"branches": 1, "range_cm-1": [470, 481], "kinetic_energy_percent": {"C": 59, "O": 29, "H": 11}}, {"branches": 6, "range_cm-1": [505, 565], "kinetic_energy_percent": {"H": 46, "O": 45}}, {"branches": 4, "range_cm-1": [588, 638], "kinetic_energy_percent": {"O": 51, "H": 26, "P": 18}}, {"branches": 4, "range_cm-1": [696, 736], "kinetic_energy_percent": {"H": 92}}, {"branches": 1, "range_cm-1": [794, 806], "kinetic_energy_percent": {"O": 60, "C": 20, "H": 19}}, {"branches": 3, "range_cm-1": [828, 861], "kinetic_energy_percent": {"H": 58, "C": 31, "O": 11}}, {"branches": 1, "range_cm-1": [940, 942], "kinetic_energy_percent": {"O": 73, "C": 24}}, {"branches": 4, "range_cm-1": [987, 1016], "kinetic_energy_percent": {"H": 45, "O": 45}}, {"branches": 4, "range_cm-1": [1024, 1085], "kinetic_energy_percent": {"H": 47, "O": 35, "P": 18}}, {"branches": 2, "range_cm-1": [1110, 1196], "kinetic_energy_percent": {"O": 57, "P": 42}}, {"branches": 1, "range_cm-1": [1367, 1377], "kinetic_energy_percent": {"O": 55, "C": 44}}, {"branches": 1, "range_cm-1": [1505, 1506], "kinetic_energy_percent": {"C": 67, "O": 33}}, {"branches": 2, "range_cm-1": [1624, 1643], "kinetic_energy_percent": {"H": 68, "C": 20, "O": 12}}, {"branches": 4, "range_cm-1": [1664, 1741], "kinetic_energy_percent": {"H": 59, "C": 26, "O": 15}}, {"branches": 2, "range_cm-1": [2542, 2545], "kinetic_energy_percent": {"H": 97}}, {"branches": 2, "range_cm-1": [3367, 3392], "kinetic_energy_percent": {"H": 96}}, {"branches": 2, "range_cm-1": [3407, 3458], "kinetic_energy_percent": {"H": 92}}, {"branches": 2, "range_cm-1": [3603, 3614], "kinetic_energy_percent": {"H": 96}}, {"branches": 2, "range_cm-1": [3685, 3701], "kinetic_energy_percent": {"H": 93}}], "zero_point_energy_meV_per_atom": 162.9, "vibrational_free_energy_meV_per_atom": {"50 K": 163, "100 K": 161, "200 K": 154, "298 K": 141, "600 K": 76, "1000 K": -55}, "vibrational_entropy_J_per_K_mol_atoms": {"50 K": 1.3, "100 K": 4.3, "200 K": 10.1, "298 K": 14.9, "600 K": 26.1, "1000 K": 36.2}, "isochoric_heat_capacity_J_per_K_mol_atoms": {"50 K": 2.6, "100 K": 6.2, "200 K": 10.7, "298 K": 13.6, "600 K": 18.3, "1000 K": 21.0}, "isochoric_specific_heat_at_298_K_J_per_g_K": 0.622, "mean_on_site_force_constant_N_per_m": {"Er": 246, "H": 248, "C": 915, "P": 986, "O": 437}, "rms_displacement_along_one_axis_at_298_K_Å": {"Er": 0.079, "H": 0.191, "C": 0.102, "P": 0.086, "O": 0.131}, "rms_displacement_along_one_axis_at_0_K_Å": {"Er": 0.032, "H": 0.145, "C": 0.056, "P": 0.044, "O": 0.069}, "rms_displacement_by_axis_at_298_K_Å": {"Er": {"a": 0.074, "b": 0.074, "c": 0.091}, "H": {"a": 0.196, "b": 0.203, "c": 0.166}, "C": {"a": 0.116, "b": 0.097, "c": 0.1}, "P": {"a": 0.071, "b": 0.079, "c": 0.099}, "O": {"a": 0.137, "b": 0.129, "c": 0.126}}}, "structure": {"cell": {"a": 6.395, "b": 6.801, "c": 7.5, "alpha": 110.76, "beta": 94.67, "gamma": 91}, "sites": [["Er", "2i", 0.1228, 0.2211, 0.4338], ["H", "2i", 0.1655, 0.5162, 0.8169], ["H", "2i", 0.275, 0.3202, 0.8519], ["H", "2i", 0.391, 0.7094, 0.2957], ["H", "2i", 0.5465, 0.152, 0.9314], ["H", "2i", 0.5435, 0.7628, 0.8722], ["C", "2i", 0.0646, 0.9074, 0.0011], ["P", "2i", 0.3327, 0.747, 0.4794], ["O", "2i", 0.0597, 0.7553, 0.8448], ["O", "2i", 0.1642, 0.9227, 0.1559], ["O", "2i", 0.1796, 0.5671, 0.4702], ["O", "2i", 0.1987, 0.9428, 0.5371], ["O", "2i", 0.2002, 0.3688, 0.7567], ["O", "2i", 0.4229, 0.212, 0.9926], ["O", "2i", 0.4672, 0.2289, 0.3897]], "relaxed_in": "r²SCAN", "starting_structure": "a measured one from the Crystallography Open Database"}, "ground_state": {"method": "r²SCAN", "program": "our DFT code", "energy_above_hull_meV_per_atom": 114, "magnetic_order_without_4f_moments": "none"}, "notes_on_the_results": {"notes": ["The zone's boundary is listed only where a wave doubles the cell. The softest mode there has 62% of its kinetic energy on Er, 27% on O and 11% on P."]}, "run_times": {"this_property": ["Our DFT code, r²SCAN single point, 415 runs: from 6 s (30 atoms, 4×4×4 k-mesh) to 95 s (60 atoms, 32 k-points) on 16 vCPUs, summing to 2.7 h.", "Our DFT code, r²SCAN DFPT permittivity and Born charges with their ground state (30 atoms, 36 k-points): 2.3 min on 16 vCPUs (Intel Xeon).", "phonopy, phonon spectrum and thermal properties from given force constants (30 atoms): 18 s on 4 vCPUs (AMD EPYC).", "phonopy, phonon density of states from given force constants (30 atoms): 7 s on 4 vCPUs (AMD EPYC).", "phonopy, phonon dispersion from given force constants (30 atoms): 2 s on 4 vCPUs (AMD EPYC).", "Together these used 44 vCPU-hours."]}}